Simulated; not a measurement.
{"formula": "CrVF5", "space_group": "C2/c", "property": "band gap", "method": {"name": "HSE06, without phonons or spin–orbit coupling", "program": "dft", "known_error": "In our tests on 44 magnetic insulators of 3d metals, HSE06 missed the measured gap, mostly an edge of absorption, by 0.7 eV on average, and was usually too wide."}, "notes": ["Whether the gap is direct is judged in the zone of the magnetic cell, which is twice as large as the crystal's primitive cell and folds its bands.", "HSE06 can hold up moments and open a false gap in a compound that is really a metal, as many with one d electron or a mixed valence are.", "The remaining notes are on the crystal's structure and ground state.", "r²SCAN+U can choose the wrong magnetic order, or give one to a crystal that really has none."], "caution": "The crystal's structure or ground state is in some doubt; see the notes after the results.", "values": {"band_gap_eV": 2.28, "gap_type": "direct", "least_direct_gap_eV": 2.28, "sizes_of_the_largest_moments_within_atomic_spheres_μB": {"Cr": 3.12, "V": 1.54}}, "structure": {"cell": {"a": 8.603, "b": 6.305, "c": 7.544, "beta": 116.8}, "sites": [["Cr", "4e", 0, 0.4599, 0.25], ["V", "4a", 0, 0, 0], ["F", "4e", 0, 0.1135, 0.25], ["F", "8f", 0.0255, 0.2925, 0.9555], ["F", "8f", 0.2466, 0.0388, 0.6367]], "relaxed_in": "r²SCAN+U (U = 1 eV on Cr and 1 eV on V)", "starting_structure": "a calculated one from the Alexandria database"}, "ground_state": {"method": "r²SCAN+U", "program": "dft", "energy_above_hull_meV_per_atom": 68, "band_gap_eV": 0.65, "magnetic_order": "antiferromagnetic"}, "notes_on_the_results": {"notes": ["The remaining notes are on the crystal's structure and ground state.", "Another structure of this formula, one built by analogy in space group C2/c too but with its atoms arranged differently, lies 12 meV per atom below the crystal."]}, "run_times": {"this_property": ["HSE06 single point with band energies (28 atoms, 24 k-points, bands at 7 k-points, spin-polarised): 1.7 min on 16 vCPUs (AMD EPYC)."]}}